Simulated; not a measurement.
{"formula": "NaGdW2O8", "space_group": "I-4", "property": "band gap", "method": {"name": "HSE06, without phonons or spin–orbit coupling, but for the values that name the coupling", "program": "dft", "known_error": "In our tests on 35 oxides of early transition metals to which it gave over 4 eV, HSE06's gap was always wider than the measured one, mostly an edge of absorption, by 1.0 eV on average."}, "notes": ["The least direct gap is taken within one spin.", "That is with the moments along c, and is only an estimate, since a magnet's band edges may be other states in the two methods.", "Coordinates of k are in the reciprocal axes of the conventional cell.", "The remaining notes are on the crystal's structure and ground state.", "r²SCAN can choose the wrong magnetic order, or give one to a crystal that really has none."], "caution": "The crystal's structure or ground state is in some doubt; see the notes after the results.", "structure": {"cell": {"a": 5.238, "c": 11.292}, "sites": [["Na", "2a", 0, 0, 0], ["Gd", "2c", 0, 0.5, 0.25], ["W", "2b", 0, 0, 0.5], ["W", "2d", 0, 0.5, 0.75], ["O", "8g", 0.1482, 0.2405, 0.4109], ["O", "8g", 0.1612, 0.7412, 0.8335]], "relaxed_in": "r²SCAN", "starting_structure": "a calculated one, made by putting other elements into a structure from the Materials Project or the Crystallography Open Database and relaxing it with the learned potential PET-OMat"}, "values": {"band_gap_eV": 5.43, "gap_type": "indirect", "valence_top_at": "Γ", "conduction_bottom_at": "zone-boundary point k = (0, 0, 1)", "least_direct_gap_eV": 5.5, "least_direct_gap_at": "zone-boundary point k = (0, 0, 1)", "band_gap_with_spin_orbit_eV": 5.37}, "ground_state": {"method": "r²SCAN", "program": "dft", "energy_above_hull_meV_per_atom": 0, "band_gap_eV": 4.34, "band_gap_with_spin_orbit_eV": 4.28, "magnetic_order": "ferromagnetic", "kind_of_order_is_decided_in_this_method": false}, "notes_on_the_results": {"notes": ["Both edges belong to the majority spin.", "The gap with spin–orbit coupling is HSE06's, less the 0.06 eV that the coupling takes from the gap in r²SCAN on this structure.", "The remaining notes are on the crystal's structure and ground state.", "The magnetic order is undecided, since the lowest states are too close to rank with confidence."]}, "run_times": {"this_property": ["HSE06 single point with band energies (12 atoms, 32 k-points, bands at 5 k-points, spin-polarised): 35 s on 16 vCPUs (Intel Xeon)."]}}